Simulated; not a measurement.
{"formula": "ZrAl2", "space_group": "P6_3/mmc", "property": "plasma frequency and Fermi velocity", "method": {"name": "r²SCAN", "program": "The DFT code and BoltzTraP2 26.3.1", "known_error": "In our tests on 28 metals, its plasma frequencies missed the measured ones by 13% in the median and were mostly too high, most of all in the magnets Fe and FeSn, at 1.7 and 2.6 times the measured."}, "notes": ["BoltzTraP2 interpolated the bands from 5472 irreducible k-points. The sums over the Fermi surface are at 300 K, without spin–orbit coupling. The plasma frequency is Drude's, unscreened. All electrons are taken to have one mean free path λ, which isn't calculated. Correlations that make electrons heavier are left out.", "The remaining notes are on the crystal's structure and ground state.", "A crystal with this formula and space group has been made, but this one began from another, predicted structure, and needn't have the same arrangement of atoms."], "structure": {"cell": {"a": 5.293, "c": 17.398}, "sites": [["Zr", "4e", 0, 0, 0.0919], ["Zr", "4f", "1/3", "2/3", 0.1568], ["Al", "4f", "1/3", "2/3", 0.626], ["Al", "6g", 0.5, 0, 0], ["Al", "6h", 0.8379, 0.6758, 0.25]], "relaxed_in": "r²SCAN", "starting_structure": "a calculated one from the Open Quantum Materials Database"}, "values": {"plasma_frequency_eV": 1.7, "rms_fermi_velocity_1e5_m_per_s": 2.81, "resistivity_times_mean_free_path_1e-16_ohm_m2": 54.7, "lowest_plasma_frequency_eV": 1.59, "highest_plasma_frequency_eV": 1.9, "resistivity_times_mean_free_path_along_best_axis_1e-16_ohm_m2": 45.6, "resistivity_times_mean_free_path_along_worst_axis_1e-16_ohm_m2": 60.7}, "ground_state": {"method": "r²SCAN", "program": "dft", "energy_above_hull_meV_per_atom": 0, "magnetic_order": "none"}, "notes_on_the_results": {"notes": ["The plasma frequency is 1.59 eV in the ab plane and 1.90 along c, with a root mean square of 1.70. On their own k-mesh, these sums have 0.25 states per eV and atom at the Fermi level.", "The resistivity times λ is 60.7 × 10⁻¹⁶ Ω m² in the ab plane and 45.6 along c, with a harmonic mean of 54.7."]}, "run_times": {"this_property": ["r²SCAN single point with band energies, 18 runs (24 atoms, 192 k-points): from 6 s (bands at 24 k-points) to 80 s (bands at 1,053 k-points) on 16 vCPUs, summing to 12 min.", "BoltzTraP2, band interpolation and Boltzmann transport, 6 runs (24 atoms): from 2 s (10 bands, 24 irreducible k-points) to 36 s (11 bands, 2,106 irreducible k-points) on 4 vCPUs (Intel Xeon), summing to 56 s.", "BoltzTraP2, band interpolation and Boltzmann transport (24 atoms, 11 bands, 5,472 irreducible k-points): 3.3 min on 32 vCPUs (AMD EPYC).", "Together these used 5.0 vCPU-hours."]}}